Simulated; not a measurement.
{"formula": "Ag2CuTaS4", "space_group": "Pmn2_1", "property": "electric field gradients and quadrupole couplings", "method": {"name": "r²SCAN", "program": "dft", "known_error": "In our tests on 74 crystals, 83 quadrupole couplings of various elements lay typically 10% from the measured ones, and within 25% four times in five, though small ones can be far off."}, "notes": ["The gradients are for atoms at rest. Vzz is the tensor's principal value of largest size. A coupling is the size of eQVzz/h, for the isotope's tabulated quadrupole moment Q (Stone, IAEA, INDC(NDS)-0833, 2021). A site's number counts its element's sites in the structure's order.", "Spin–orbit coupling is left out, which can move the gradients at and beside Ta. In our tests it moved some heavy elements' by next to nothing, and Bi's in Bi₂Se₃ by over half.", "The remaining notes are on the crystal's structure and ground state.", "r²SCAN puts Cu's and Ag's filled d levels too high, so such a compound's gap is typically 0.6 to 1.1 eV too narrow, and can close."], "caution": "Some of these results are doubtful; see the notes after them.", "structure": {"cell": {"a": 7.599, "b": 6.883, "c": 6.627}, "sites": [["Ag", "4b", 0.2477, 0.183, 0], ["Cu", "2a", 0, 0.6635, 0.0159], ["Ta", "2a", 0, 0.333, 0.5264], ["S", "2a", 0, 0.3676, 0.1848], ["S", "2a", 0, 0.6333, 0.6731], ["S", "4b", 0.2473, 0.8293, 0.1214]], "relaxed_in": "r²SCAN", "starting_structure": "a calculated one from the Alexandria database"}, "values": {"sites": {"Ag": {"Vzz_1e21_V_per_m2": -4.36, "asymmetry": 0.97}, "Cu": {"Vzz_1e21_V_per_m2": 1.86, "asymmetry": 0.07, "Vzz_axis": "at 70° to its shortest bond (to S)", "isotope": "63Cu", "quadrupole_coupling_size_MHz": 9.9, "highest_NQR_line_MHz": 4.96}, "Ta": {"Vzz_1e21_V_per_m2": -5.18, "asymmetry": 0.99, "isotope": "181Ta", "quadrupole_coupling_size_MHz": 397, "highest_NQR_line_MHz": 76.2}, "S1": {"Vzz_1e21_V_per_m2": 1.24, "asymmetry": 0.22, "isotope": "33S", "quadrupole_coupling_size_MHz": 2.07, "highest_NQR_line_MHz": 1.05}, "S2": {"Vzz_1e21_V_per_m2": 2.0, "asymmetry": 0.53, "isotope": "33S", "quadrupole_coupling_size_MHz": 3.35, "highest_NQR_line_MHz": 1.75}, "S3": {"Vzz_1e21_V_per_m2": -1.85, "asymmetry": 0.42, "isotope": "33S", "quadrupole_coupling_size_MHz": 3.1, "highest_NQR_line_MHz": 1.6}}}, "ground_state": {"method": "r²SCAN", "program": "dft", "energy_above_hull_meV_per_atom": 30, "magnetic_order": "none"}, "notes_on_the_results": {"notes": ["Among the atoms of Cu, Vzz lies along 2 different directions.", "By Löwdin's projections, Cu's d orbitals hold 9.77 electrons, and dxy + dx²−y² − (dxz + dyz)/2 − dz² is 0.00, with z along the axis of Vzz. These counts move charge from anions to cations, so they compare only between sites with like neighbours, and to about 0.03 electron. A positive imbalance makes Vzz more positive, but uneven p orbitals, which aren't counted, often outweigh it.", "Where the asymmetry is near 1, Vzz's sign and axis say little."]}, "run_times": {"this_property": ["r²SCAN single point with electric field gradients (16 atoms, 120 k-points): 42 s on 4 vCPUs (AMD EPYC).", "r²SCAN single point (16 atoms, 120 k-points): 45 s on 4 vCPUs (AMD EPYC).", "Together these used 5.8 vCPU-minutes."]}}